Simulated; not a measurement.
{"formula": "KScSn2Cl8", "space_group": "P-1", "property": "orbital make-up of the electronic states", "method": {"name": "r²SCAN+rVV10, with Löwdin's projections of the states", "program": "our DFT code", "known_error": "In our tests on 61 crystals, our DFT code and VASP agreed within 0.05 eV on a centre and 1 point on a share nine times in ten, but another choice of orbitals often changes a share by 10 to 60% of itself, and typically moves a centre by 0.1 eV, or by 0.3 for an early metal's d and 0.7 for a metal's p."}, "notes": ["Our DFT code projects the states on free atoms' orbitals, made orthogonal by Löwdin's method, and our own script averages over energy, so counts and shares are approximate.", "A shell's centre is the mean energy of the middle 80% of its filled states, over all its element's atoms, and its marks are the means around their 10% and 90% points. Its count includes its share of the bonds, so a formally empty shell has one too.", "Energies are from the valence-band top, and states are counted down to −17 eV. A shell may have gaps between its marks, so its centre is a mean and needn't be a level. Weight in a distant band can pull a mark far out, and the centre too.", "The shares of the highest filled and the lowest empty state are means over any states that are degenerate with them. Those within 0.3 eV can differ, since a flatter band nearby can outweigh that state.", "The rest of the states lies in shells that aren't named, such as most elements' outer s, or in no orbital, as between the atoms. Most metals' empty p shells aren't projected on, so their neighbours' counts and shares take in part of that weight.", "The d shell of Sc is wide enough to take in part of the neighbours' states, so its weight in the filled states can be too high.", "These states are calculated without spin–orbit coupling, which would split Sn 5p.", "The remaining notes are on the crystal's structure and ground state.", "The gap of a halide in r²SCAN+rVV10 is typically 25 to 35% too narrow, by our tests."], "caution": "The crystal's structure or ground state is in some doubt; see the notes after the results.", "values": {"filled_shells": {"K 3p": {"electrons_per_atom": 6.0, "centre_eV": -12.05, "lower_mark_eV": -12.1, "upper_mark_eV": -12.0}, "Sc 3d": {"electrons_per_atom": 1.5, "centre_eV": null, "lower_mark_eV": null, "upper_mark_eV": -1.4}, "Sn 5s": {"electrons_per_atom": 1.9, "centre_eV": -4.22, "lower_mark_eV": -7.3, "upper_mark_eV": -0.2}, "Sn 5p": {"electrons_per_atom": 1.3, "centre_eV": null, "lower_mark_eV": null, "upper_mark_eV": -0.9}, "Cl 3p": {"electrons_per_atom": 5.5, "centre_eV": -2.16, "lower_mark_eV": -3.7, "upper_mark_eV": -0.9}}, "shares_within_0.3_eV_of_the_valence_band_top_percent": {"Cl 3p": 60, "Sn 5s": 29, "Sn 5p": 8, "Sc 3d": 1, "the rest": 1}, "shares_within_0.3_eV_of_the_conduction_band_bottom_percent": {"Sc 3d": 76, "Sn 5p": 12, "Cl 3p": 7, "the rest": 4}, "shares_of_the_highest_filled_state_percent": {"Cl 3p": 61, "Sn 5s": 28, "Sn 5p": 10, "the rest": 2}, "shares_of_the_lowest_empty_state_percent": {"Sc 3d": 55, "Sn 5p": 32, "Cl 3p": 6, "the rest": 8}}, "structure": {"cell": {"a": 6.003, "b": 6.923, "c": 8.051, "alpha": 92.63, "beta": 104.48, "gamma": 93.48}, "sites": [["K", "1a", 0, 0, 0], ["Sc", "1b", 0, 0, 0.5], ["Sn", "2i", 0.5309, 0.5751, 0.2669], ["Cl", "2i", 0.211, 0.2156, 0.3495], ["Cl", "2i", 0.1562, 0.7144, 0.3846], ["Cl", "2i", 0.3408, 0.0552, 0.7645], ["Cl", "2i", 0.2497, 0.6004, -0.0265]], "relaxed_in": "r²SCAN+rVV10", "starting_structure": "a calculated one from the Alexandria database"}, "ground_state": {"method": "r²SCAN+rVV10", "program": "our DFT code", "energy_above_hull_meV_per_atom": 32, "magnetic_order": "none"}, "notes_on_the_results": {"notes": ["Part of Sc 3d lies far down, among the s bands, which pull its lower mark down to −11.6 eV, and can pull its centre too, which comes out at −3.27 eV, so neither is given as a value.", "Part of Sn 5p lies far down, among the s bands, which pull its lower mark down to −14.5 eV, and can pull its centre too, which comes out at −4.48 eV, so neither is given as a value.", "The highest energy at which K 3p holds most of the states is −11.99 eV, and the next band begins 5.50 eV above that.", "The remaining notes are on the crystal's structure and ground state.", "The crystal's relaxation moved far from the starting structure."]}, "run_times": {"this_property": ["Our DFT code, r²SCAN+rVV10 single point with density of states (12 atoms, 80 k-points, 560-point k-mesh for the density of states): 33 s on 16 vCPUs (Intel Xeon)."]}}